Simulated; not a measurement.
{"formula": "MnPd2Te2", "space_group": "Ibam", "property": "electric field gradients and quadrupole couplings", "method": {"name": "r²SCAN", "program": "our DFT code", "known_error": "In our tests on 74 crystals, none a known magnet or with a U, 83 quadrupole couplings lay typically 10% from the measured ones, but small ones can be far off, and in four salts with nearly degenerate d orbitals Fe's Mössbauer splittings were mostly 1.6 to 3 times too large."}, "notes": ["The gradients are for atoms at rest. Vzz is the tensor's principal value of largest size. A coupling is the size of eQVzz/h, for the isotope's tabulated quadrupole moment Q (Stone, IAEA, INDC(NDS)-0833, 2021).", "Spin–orbit coupling is left out, which can move the gradients at and beside Te. In our tests it moved some heavy elements' by next to nothing, and Bi's in Bi₂Se₃ by over half.", "The gradient at Pd is what is left of large parts that cancel. In our repeats of gradients over 0.3 × 10²¹ V/m² that passed our other checks, our DFT code's and VASP's sizes differed by over a quarter at 3 of 36 sites of Pd and 12 of 55 of Pt.", "The remaining notes are on the crystal's structure and ground state.", "r²SCAN can give a metal moments that are too large, or that the real one lacks, and can choose the wrong order."], "caution": "Some of these results are doubtful; see the notes after them.", "structure": {"cell": {"a": 6.604, "b": 11.09, "c": 5.662}, "sites": [["Mn", "4a", 0, 0, 0.25], ["Pd", "8j", 0.198, 0.3855, 0], ["Te", "8j", 0.2776, 0.139, 0]], "relaxed_in": "r²SCAN", "starting_structure": "a calculated one from the Alexandria database"}, "values": {"sites": {"Mn": {"Vzz_1e21_V_per_m2": 1.73, "asymmetry": 0.33, "Vzz_axis": "at 53° to its shortest bond (to Pd)", "isotope": "55Mn", "quadrupole_coupling_size_MHz": 13.8, "highest_NQR_line_MHz": 4.06}, "Pd": {"Vzz_1e21_V_per_m2": -2.11, "asymmetry": 0.04, "isotope": "105Pd", "quadrupole_coupling_size_MHz": 33.7, "highest_NQR_line_MHz": 10.1}, "Te": {"Vzz_1e21_V_per_m2": -11.3, "asymmetry": 0.15}}}, "ground_state": {"method": "r²SCAN", "program": "our DFT code", "energy_above_hull_meV_per_atom": 146, "magnetic_order": "antiferromagnetic"}, "notes_on_the_results": {"notes": ["By Löwdin's projections, Mn's d orbitals hold 5.56 electrons, and dxy + dx²−y² − (dxz + dyz)/2 − dz² is +0.03, with z along the axis of Vzz. These counts move charge from anions to cations, so they compare only between sites with like neighbours, and to about 0.03 electron. A positive imbalance makes Vzz more positive, but uneven p orbitals, which aren't counted, often outweigh it.", "At Pd and Te, a coarser mesh of k-points may change the gradient by up to a quarter, or by 0.04 × 10²¹ V/m² where it is small.", "The gradients are those of the magnetic state, whose order, uneven filling of the orbitals or slight distortion can give a site a gradient or an asymmetry that the structure's symmetry forbids. Where it makes a site's atoms differ, the largest is given. Vzz runs from −2.11 to −1.10 at Pd and from −11.3 to −8.4 at Te. An NQR line leaves out the hyperfine field of that order, which would split it.", "The remaining notes are on the crystal's structure and ground state.", "The crystal's relaxation moved far from the starting structure.", "A non-collinear magnetic order, of which none was calculated, is likely to be lower.", "In its magnetic order, a distortion strains the crystal by up to 0.5% and shifts atoms by up to 0.02 Å, which is averaged out in the structure that is given."]}, "run_times": {"this_property": ["Our DFT code, r²SCAN single point with electric field gradients, 2 runs (20 atoms, spin-polarised): 2.7 min (245 k-points) and 13 min (504 k-points) on 16 vCPUs (AMD EPYC).", "Our DFT code, r²SCAN single point (20 atoms, 288 k-points, spin-polarised): 3.1 min on 16 vCPUs (AMD EPYC).", "Together these used 5.1 vCPU-hours."]}}